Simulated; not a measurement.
{"formula": "CaF2", "space_group": "Pnma", "property": "relaxed structure and formation energy", "method": {"name": "r²SCAN", "program": "dft", "known_error": "On oxides and halides in our tests, it missed measured formation enthalpies by 0.07 eV per atom and volumes by 1% on average. Its competing phases and elements may have used one too. Put on one zero, their energies agreed within 0.13 meV per atom in nine of ten, but about one magnetic run in fifty ended in another state."}, "notes": ["A learned potential took the relaxation's first steps, and DFT finished it. No distortion of lower symmetry was looked for, except any that an order of spins or orbitals brings, so the crystal may be unstable against one.", "The hull is built from a list of measured and predicted phases of these elements, in the same method. Most of those were relaxed by a learned potential and then loosely by DFT, which in a few left the potential's cell as it was.", "A label such as F1 counts that element's sites, in the structure's order.", "The formation energy is relative to fcc Ca and F₂ molecules.", "A real form can lie above another if it is made at high pressure or temperature. DFT can also misrank two forms, as r²SCAN puts rutile above anatase, and hcp Co above bcc.", "The gap of a halide in r²SCAN is typically 25 to 35% too narrow, by our tests."], "values": {"formation_energy_eV_per_atom": -4.21, "energy_above_hull_meV_per_atom": 35, "cohesive_energy_eV_per_atom": 5.49, "band_gap_eV": 8.73, "gap_is_direct": true, "least_direct_gap_eV": 8.73, "density_g_per_cm3": 3.52, "volume_Å3_per_atom": 12.27, "magnetic_order": "none", "dimensions_of_bonding": 3, "is_polar": false, "nearest_neighbours_Å": {"Ca–F": 2.29}, "neighbours": {"Ca": "9 F (7 at 2.29 to 2.43 and 2 at 2.73 Å)", "F1": "4 Ca (3 at 2.29 and 1 at 2.34 Å)", "F2": "5 Ca (1 at 2.35, 2 at 2.43 and 2 at 2.73 Å)"}, "shortest_distances_of_other_pairs_Å": {"Ca–Ca": 3.54}, "lowest_mixture_of_other_formulas": [{"formula": "CaF3", "space_group": "P2_1/m", "share_of_atoms": 0.8, "formation_energy_eV_per_atom": -3.108, "structure_is_by_analogy": true}, {"formula": "Ca2F", "space_group": "Cm", "share_of_atoms": 0.2, "formation_energy_eV_per_atom": -1.997, "structure_is_from": "the Materials Project"}], "energy_above_that_mixture_meV_per_atom": -1324}, "measured": ["The measured bulk modulus is 74 ± 5 GPa, at room temperature, by x-ray diffraction under pressure, on a powder (Dorfman et al., Physical Review B, 2010).", "Measured on CaF2 (Fm-3m): band gap 12.0 eV.", "Measured on CaF2 (Fm-3m): band gap 11.8 eV (indirect).", "Measured on CaF2 (Fm-3m): band gap 12.6 eV.", "Measured on CaF2 (Fm-3m): cohesive energy 374 kcal/mol.", "Measured on CaF2 (Fm-3m): cohesive energy 1548 kJ/mol (298 K, enthalpy of atomization at 25 C).", "Measured on CaF2 (Fm-3m): cohesive energy 372.6 kcal/mol, or 5.386 eV per atom.", "Measured on CaF2 (fluorite, Fm-3m): density 3.2 g/cm³.", "Measured on CaF2 (Fm-3m): density 3.18 g/cm³ (natural).", "Measured on CaF2 (fluorite, Fm-3m): formation enthalpy -1219.6 kJ/mol (298 K).", "Measured on CaF2 (Fm-3m): formation enthalpy -1228 kJ/mol (quoted from a thermochemical compilation).", "Measured on CaF2 (α, Fm-3m): formation enthalpy -1220.2 kJ/mol (298 K).", "Measured on CaF2 (Fm-3m): smallest direct gap 12.1 eV (far-UV reflectance).", "Measured on CaF2 (Fm-3m): volume 13.59 Å³/atom (298 K, diffraction).", "Measured on CaF2 (Fm-3m): volume 13.50 Å³/atom (100 K, diffraction)."], "structure": {"cell": {"a": 5.927, "b": 3.563, "c": 6.972}, "sites": [["Ca", "4c", 0.2492, 0.25, 0.111], ["F", "4c", 0.3573, 0.25, 0.426], ["F", "4c", 0.479, 0.25, 0.8355]], "relaxed_in": "r²SCAN", "before_relaxation": {"source": "a calculated one from the Materials Project", "space_group": "Pnma", "cell": {"a": 5.929, "b": 3.564, "c": 6.992}, "sites": [["Ca", "4c", 0.2491, 0.25, 0.1119], ["F", "4c", 0.3565, 0.25, 0.4265], ["F", "4c", 0.4786, 0.25, 0.8343]]}}, "notes_on_the_results": {"notes": ["Through its 9 F, Ca shares faces with 4 Ca, edges with 8 Ca, and corners with 4 Ca.", "The crystal lies 35 meV per atom above another structure of this formula, a measured one (COD 2300449) in space group Fm-3m. That structure has a formation energy of −4.245 eV per atom and 13.4 Å³ per atom, and is listed with 3 atoms in its primitive cell. On its own mesh of k-points, that structure's gap is 8.0 eV in r²SCAN.", "The relaxed crystal is itself among the listed phases, one from the Materials Project, and the Materials Project or the COD lists a sample in its space group.", "No moments survive from a start with parallel spins.", "The band gap is direct, at Γ."]}, "run_times": {"relaxation_and_ground_state": ["r²SCAN single point, 2 runs (12 atoms): 6 s (60 k-points, spin-polarised) and 7 s (270 k-points) on 4 vCPUs (Intel Xeon).", "r²SCAN relaxation (12 atoms, 60 k-points, 5 steps): 8 s on 4 vCPUs (Intel Xeon).", "r²SCAN single point with band energies, 2 runs (12 atoms, 60 k-points): 7 s (bands at 4 k-points) and 10 s (bands at 102 k-points) on 4 vCPUs.", "Together these used 2.5 vCPU-minutes."]}}